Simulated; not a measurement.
{"formula": "Bi4MgTe7", "space_group": "P-3m1", "property": "lattice thermal conductivity", "of": {"temperature_K": 300}, "method": {"name": "the phonons' Boltzmann equation with three-phonon, four-phonon and isotope scattering, and wave-like tunnelling between branches, on forces from r²SCAN+rVV10", "program": "The DFT code, phono3py 4.13 and FourPhonon 1.3, with our own scripts for the force constants", "known_error": "In our test of r²SCAN+rVV10 near 300 K on 14 crystals of layers or chains, and none of molecules, it was typically a factor of 1.4 from the measured value, and mostly too high."}, "notes": ["The crystal is taken as perfectly ordered, and any mixing of its elements on one kind of site, as in a solid solution, would usually lower the conductivity, and greatly if their masses differ widely.", "The conductivity is a mean over directions, for the perfect lattice as it is at 0 K, whether or not that survives to this temperature.", "The force constants were fitted to the forces in 90 randomly displaced supercells, with Born charges found by perturbation theory with r²SCAN.", "Across weak bonds the value is the least sure: in three layered crystals, other random supercells moved it by 11 to 24%, and the ratio of the best direction to the worst by up to 37%.", "The strongest bonds set the cubic forces' share, which says little of a loosely held atom.", "The carriers' medians are weighted by the heat that each mode carries, and that of the free path needn't be the product of the other two. These medians follow whichever modes still carry the heat, so more scattering can raise them.", "The carriers' speed along a direction is only its part that way, and the figures that name no direction are of the mean.", "Branches are counted from the lowest at each wavevector.", "The phonons' mesh has 675 wavevectors, and a listed mode's share of the heat is that of all its equivalent wavevectors together. The modes nearest Γ also stand for the longer waves that the mesh misses, so their shares, and those of the lowest frequencies, depend on the mesh.", "Tunnelling between branches is in the conductivity, and is left out of the shares of the heat and of the medians.", "An element's sites are numbered in the order in which the structure lists them.", "Wavevectors q are in the reciprocal axes of the conventional cell.", "The vibrations are calculated without spin–orbit coupling, which can shift them with such heavy atoms.", "The remaining notes are on the crystal's structure and ground state.", "The ground state's two gaps alone don't show whether spin–orbit coupling has inverted the bands.", "Without spin–orbit coupling, the gap in r²SCAN+rVV10 of a compound of Pb, Bi or Po can be far wider than the real one, as it is in PbTe and Bi₂Te₃.", "With spin–orbit coupling a gap in r²SCAN+rVV10 is usually too narrow, unless the bands are inverted, so it needn't be nearer the real one than the gap without."], "values": {"conductivity_W_per_m_K": 1.4, "conductivity_by_axis_W_per_m_K": {"a": 1.8, "b": 1.8, "c": 0.49}, "isotopically_pure_conductivity_W_per_m_K": 1.4, "conductivity_in_100_nm_grains_W_per_m_K": 1.0, "conductivity_by_axis_within_one_100_nm_grain_W_per_m_K": {"a": 1.4, "b": 1.4, "c": 0.28}, "frequency_below_which_heat_is_carried_in_100_nm_grains_cm-1": {"50%": 34, "90%": 92}, "percent_of_heat_by_the_lowest_three_branches_in_100_nm_grains": 38, "lattice_thermal_diffusivity_mm2_per_s": 1.1, "isochoric_heat_capacity_MJ_per_m3_K": 1.21, "heat_carriers": {"median_free_path_nm": 23, "median_speed_km_per_s": 1.2, "median_lifetime_ps": 17, "percent_of_heat_capacity_that_carries_half_the_heat": 1.8}, "heat_carriers_along_the_best_direction": {"median_speed_km_per_s": 0.97, "median_lifetime_ps": 16, "percent_of_heat_capacity_that_carries_half_the_heat": 1.4}, "heat_carriers_along_the_worst_direction": {"median_speed_km_per_s": 0.74, "median_lifetime_ps": 68, "percent_of_heat_capacity_that_carries_half_the_heat": 0.11}, "frequency_below_which_heat_is_carried_cm-1": {"50%": 26, "90%": 79}, "percent_of_heat_by_frequency_cm-1": {"0 to 20": 37, "20 to 40": 32, "40 to 60": 18, "60 to 80": 4, "80 to 100": 4, "100 to 120": 3, "over 120": 3}, "percent_of_heat_by_branch": {"1": 18, "2": 14, "3": 12, "4": 6, "5": 15, "6": 7, "7 to 36": 28}, "modes_that_carry_the_most_heat": [{"branch": 5, "at": "q = (0, 1/15, 1/3)", "equivalent_wavevectors": 6, "frequency_cm-1": 19, "speed_km_per_s": 2.4, "lifetime_ps": 75, "percent_of_heat": 5.0}, {"branch": 5, "at": "q = (1/15, 0, 0)", "equivalent_wavevectors": 6, "frequency_cm-1": 18, "speed_km_per_s": 2.9, "lifetime_ps": 38, "percent_of_heat": 4.6}, {"branch": 1, "at": "q = (1/15, 0, 0)", "equivalent_wavevectors": 6, "frequency_cm-1": 10, "speed_km_per_s": 1.8, "lifetime_ps": 67, "percent_of_heat": 3.2}, {"branch": 2, "at": "q = (1/15, 0, 1/3)", "equivalent_wavevectors": 6, "frequency_cm-1": 10, "speed_km_per_s": 1.3, "lifetime_ps": 140, "percent_of_heat": 2.9}, {"branch": 3, "at": "q = (0, 0, 1/3)", "equivalent_wavevectors": 2, "frequency_cm-1": 10, "speed_km_per_s": 2.1, "lifetime_ps": 140, "percent_of_heat": 2.4}, {"branch": 1, "at": "q = (1/15, 0, 1/3)", "equivalent_wavevectors": 6, "frequency_cm-1": 9, "speed_km_per_s": 1.1, "lifetime_ps": 150, "percent_of_heat": 2.3}, {"branch": 2, "at": "q = (1/15, 0, 0)", "equivalent_wavevectors": 6, "frequency_cm-1": 10, "speed_km_per_s": 1.8, "lifetime_ps": 48, "percent_of_heat": 2.2}, {"branch": 1, "at": "q = (1/15, 1/15, 1/3)", "equivalent_wavevectors": 12, "frequency_cm-1": 15, "speed_km_per_s": 1.4, "lifetime_ps": 40, "percent_of_heat": 1.5}], "heat_capacity_weighted_anharmonic_linewidth_percent_of_frequency": 3.0, "cubic_forces_at_classical_thermal_displacements_percent_of_harmonic": 22, "four_phonon_percent_of_heat_carrying_phonons_scattering": 8, "tunnelling_percent_of_conductivity": 9}, "structure": {"cell": {"a": 4.366, "c": 24.413}, "sites": [["Bi", "2d", "1/3", "2/3", 0.152], ["Bi", "2d", "1/3", "2/3", 0.416], ["Mg", "1a", 0, 0, 0], ["Te", "1b", 0, 0, 0.5], ["Te", "2c", 0, 0, 0.2219], ["Te", "2d", "1/3", "2/3", 0.6547], ["Te", "2d", "1/3", "2/3", 0.9342]], "relaxed_in": "r²SCAN+rVV10", "starting_structure": "a calculated one, made by putting other elements into a structure from the Materials Project or the Crystallography Open Database and relaxing it with the learned potential PET-OMat"}, "ground_state": {"method": "r²SCAN+rVV10", "program": "dft", "energy_above_hull_meV_per_atom": 4, "magnetic_order": "none"}, "notes_on_the_results": {"notes": ["The conductivity would be 9% higher without four-phonon scattering, and 2% lower in the relaxation-time approximation.", "Our own correction for the longest sound waves, which phono3py's mesh samples poorly, gives 10% of the conductivity.", "The grains' walls are taken to scatter every phonon. The conductivity in grains includes 0.12 W/(m K) of tunnelling, which was calculated again with the walls' scattering added to the modes' widths. The values by axis within one grain include tunnelling.", "Tunnelling isn't calculated again for the mean values without four-phonon scattering and with one isotope of each element, but is held at 0.12 W/(m K).", "By the fitted force constants, the lowest optical mode at Γ is 15 cm⁻¹, moving the atoms mostly perpendicular to c, with 56% of its kinetic energy on Bi (33% on Bi2 and 23% on Bi1) and 42% on Te (14% on Te3 and 11% on Te2); and the lowest mode of the waves that double the cell, at A, is 10 cm⁻¹, moving the atoms mostly perpendicular to c, with 52% of its kinetic energy on Bi (28% on Bi2 and 24% on Bi1) and 47% on Te (14% on Te3 and 13% on Te2). Under 40 cm⁻¹ the fit can be off by tens of cm⁻¹, and can hide a weak instability. A mode can be low because its atoms are heavy, so these shares needn't show which atom is held most loosely.", "A separate calculation of its harmonic spectrum, by frozen waves, found no imaginary mode at its own wavevectors."]}, "run_times": {"this_property": ["Drawing of randomly displaced supercells: 1 s on 4 vCPUs (AMD EPYC).", "r²SCAN+rVV10 single point, 94 runs: from 10 s (36 atoms, 8 k-points) to 50 s (60 atoms, 12 k-points) on 16 vCPUs, summing to 31 min.", "r²SCAN DFPT permittivity and Born charges with their ground state (12 atoms, 98 k-points, 200-point k-mesh for the density and further k-points of its own for the field's response): 2.6 min on 16 vCPUs (AMD EPYC).", "phono3py and FourPhonon, phonon Boltzmann transport with three-phonon scattering and randomly sampled four-phonon processes, after a fit of force constants to given forces (12 atoms, 675 three-phonon q-points): 4.2 min on 16 vCPUs (AMD EPYC).", "Together these used 10 vCPU-hours."]}}